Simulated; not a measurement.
{"guest": "C", "face": "Ru(10-11)", "about": "C in place of Ru, from the face inwards. That bears on whether it gathers at the face of a growing film of Ru, or is buried in it. The face was cut from the crystal with a = 2.71, c = 4.28 Å.", "method": "Plane-wave PAW DFT in VASP 6.6.1, with its usual datasets at 450 eV. rev-vdW-DF2 made the structures, from the proposals of the learned potential PET-MAD. RPBE, BEEF-vdW and r²SCAN+rVV10 are single points on those, with all lengths scaled to each one's own lattice. The face is an ideal one, in a small cell with no other defect, and energies are electronic unless they say otherwise. The slab is Ru60, 10.5 Å thick with its lowest 20 atoms held, in a cell of 0.66 nm² by 24.1 Å. Its k-mesh is 3×3 for structures and 4×4 shifted for energies, which are extrapolated from a Gaussian smearing of 0.2 eV, and have a dipole correction. The slab's runs have no spin, and each state was tested for a magnet from one start in rev-vdW-DF2. Against rev-vdW-DF2's, lengths are +0.9% in RPBE, +0.8% in BEEF-vdW, -0.3% in r²SCAN+rVV10. The guest is counted from CH4 less 2 H2, in the gas, and the atom that it replaces from solid Ru.", "search": "One Ru atom was replaced in each of 4 of its planes. At each site, PET-MAD relaxed 32 starts up to 1.5 Å off the site, and DFT the lowest one or two that stayed within 2.4 Å of it and left the other atoms on theirs. Any structure in which whole planes of the film had slid was set aside, even if lower, since these values are for the unfaulted film. The guest may be lower between the atoms, on top of the face, or where a neighbour has filled the site, none of which is sought here, and nor is any barrier.", "known_errors": ["Our check against measurements, mostly quoted ones, had only lone atoms in pure metals, with no halogen and only two on a lattice site. It added the interstitials' zero-point energies. For the deepest H's energy against the enthalpy of solution in the bulk, in 14 cases (H), rev-vdW-DF2 was off by a mean 0.11 eV (24% of their mean size), and by 21% in the changes between them, which met our mark. The first figure is 42% in RPBE, 52% in BEEF-vdW and 23% in r²SCAN+rVV10. For the face's state against the deepest, beside the enthalpy of segregation, in 15 cases (C, S, Si and H), rev-vdW-DF2 was off by a mean 0.29 eV (23% of their mean size), and by 56% in the changes between them, which missed our mark. The first figure is 25% in RPBE, 25% in BEEF-vdW and 30% in r²SCAN+rVV10. Those on a lattice site were off by 0.70 eV (50%) and 0.75 eV (79%), against measurements that we had marked beforehand as weak.", "In random samples, the differences between a case's states and tops moved by a mean 0.01 eV (1% of their mean size) and at most 0.10 eV, in 174 cases, with two more k-points each way in rev-vdW-DF2. Lone atoms' formation energies then moved by a mean 0.01 eV (1% of their mean size) and at most 0.14 eV, in 171 cases. The Bader charges' grid wasn't tested.", "Our DFT code, a second code with its own datasets, differed on the energies between states and tops by a mean 0.02 eV (1% of their mean size) and at most 0.14 eV, in 122 cases, and in r²SCAN+rVV10 by a mean 0.02 eV (1% of their mean size) and at most 0.15 eV, in 122 cases. It didn't repeat the formation energies.", "On lattice sites, a larger slab moved those differences in rev-vdW-DF2 by a mean 0.11 eV (13% of their mean size) and at most 0.53 eV, in 18 cases, and the formation energies by a mean 0.09 eV (5% of their mean size) and at most 0.59 eV, in 20 cases.", "Between the atoms, a larger slab moved those differences in rev-vdW-DF2 by a mean 0.08 eV (4% of their mean size) and at most 0.37 eV, in 9 cases, and the formation energies by a mean 0.05 eV (4% of their mean size) and at most 0.20 eV, in 9 cases.", "With three times the starts, on the same potential, 1 of 119 states and 1 of 15 tops were new or over 0.05 eV lower."], "sites": [{"site_under_the_outermost_atoms_Å": 0.0, "the_guest_lies": "beside or over the vacancy, rather than in it", "formation_energy_eV": {"rev-vdW-DF2": 1.94, "RPBE": 2.19, "BEEF-vdW": 2.01, "r²SCAN+rVV10": 2.06, "range": "0.25 eV, 12% of their mean size", "signs": "agree"}, "energy_over_that_at_4.4_Å_eV": {"rev-vdW-DF2": -2.61, "RPBE": -2.46, "BEEF-vdW": -2.51, "r²SCAN+rVV10": -2.73, "range": "0.27 eV, 10% of their mean size", "signs": "agree"}, "in_rev-vdW-DF2": {"move_off_the_site_Å": 1.88, "height_over_the_clean_face's_outermost_atoms_Å": 0.2, "nearest_neighbours_Å": {"Ru": [1.94, 1.95, 2.04, 2.19]}, "bader_charge_e": -0.65, "largest_move_of_a_film_atom_Å": 0.08, "it_and_its_neighbours_Å": "C 0.00 0.00 0.20; Ru -1.91 -0.28 0.01; Ru 1.87 0.31 -0.24; Ru -0.31 1.96 -0.26; Ru -0.13 -0.15 -1.98"}}, {"site_under_the_outermost_atoms_Å": 0.3, "the_guest_lies": "beside or over the vacancy, rather than in it", "formation_energy_eV": {"rev-vdW-DF2": 2.31, "RPBE": 2.54, "BEEF-vdW": 2.36, "r²SCAN+rVV10": 2.44, "range": "0.23 eV, 10% of their mean size", "signs": "agree"}, "energy_over_that_at_4.4_Å_eV": {"rev-vdW-DF2": -2.23, "RPBE": -2.11, "BEEF-vdW": -2.17, "r²SCAN+rVV10": -2.34, "range": "0.23 eV, 10% of their mean size", "signs": "agree"}, "in_rev-vdW-DF2": {"move_off_the_site_Å": 1.92, "height_over_the_clean_face's_outermost_atoms_Å": 0.26, "nearest_neighbours_Å": {"Ru": [1.95, 1.96, 2.02, 2.23]}, "bader_charge_e": -0.65, "largest_move_of_a_film_atom_Å": 0.13, "it_and_its_neighbours_Å": "C 0.00 0.00 0.26; Ru 1.86 0.31 -0.25; Ru -1.92 -0.28 0.02; Ru 0.33 -1.98 0.01; Ru -0.17 -0.20 -1.95"}}, {"site_under_the_outermost_atoms_Å": 2.3, "the_guest_lies": "beside or over the vacancy, rather than in it", "formation_energy_eV": {"rev-vdW-DF2": 4.28, "RPBE": 4.45, "BEEF-vdW": 4.32, "r²SCAN+rVV10": 4.49, "range": "0.21 eV, 5% of their mean size", "signs": "agree"}, "energy_over_that_at_4.4_Å_eV": {"rev-vdW-DF2": -0.26, "RPBE": -0.2, "BEEF-vdW": -0.21, "r²SCAN+rVV10": -0.3, "range": "0.10 eV, 41% of their mean size", "signs": "agree"}, "in_rev-vdW-DF2": {"move_off_the_site_Å": 1.24, "height_over_the_clean_face's_outermost_atoms_Å": -1.23, "nearest_neighbours_Å": {"Ru": [1.94, 1.97, 1.97, 2.03]}, "bader_charge_e": -0.56, "largest_move_of_a_film_atom_Å": 0.28, "it_and_its_neighbours_Å": "C 0.00 0.00 -1.23; Ru 0.96 1.34 -0.21; Ru 0.91 -1.36 -0.14; Ru -1.58 0.43 -0.14; Ru -1.10 -1.53 -1.98"}}, {"site_under_the_outermost_atoms_Å": 4.4, "the_guest_lies": "beside or over the vacancy, rather than in it", "formation_energy_eV": {"rev-vdW-DF2": 4.54, "RPBE": 4.65, "BEEF-vdW": 4.53, "r²SCAN+rVV10": 4.78, "range": "0.25 eV, 5% of their mean size", "signs": "agree"}, "in_rev-vdW-DF2": {"move_off_the_site_Å": 1.61, "height_over_the_clean_face's_outermost_atoms_Å": -4.17, "nearest_neighbours_Å": {"Ru": [1.98, 1.98, 1.99, 2.0, 2.18]}, "bader_charge_e": -0.68, "largest_move_of_a_film_atom_Å": 0.1, "it_and_its_neighbours_Å": "C 0.00 0.00 -4.17; Ru 1.96 0.01 -4.40; Ru -1.90 -0.55 -4.01; Ru -0.09 -0.41 -6.12; Ru 0.09 -0.13 -2.18; Ru 0.37 -2.14 -4.00"}}], "doubts": ["Some of these results are doubtful; see the notes after them."], "notes_on_the_results": {"doubts": ["The state at 2.3 Å isn't the lowest that was found. A structure with one of the film's atoms moved by over 1.5 Å lies 0.63 eV lower, in rev-vdW-DF2 on the structures' mesh, and such structures weren't sought for themselves."]}, "run_times": ["rev-vdW-DF2 single points on a crystal at several volumes in VASP (2 atoms): 370 s on 16 vCPUs (AMD EPYC).", "RPBE single points on a crystal at several volumes in VASP (2 atoms): 45 s on 16 vCPUs (AMD EPYC).", "BEEF-vdW single points on a crystal at several volumes in VASP (2 atoms): 384 s on 16 vCPUs (AMD EPYC).", "r²SCAN+rVV10 single points on a crystal at several volumes in VASP (2 atoms): 132 s on 16 vCPUs (AMD EPYC).", "a search with the learned potential PET-MAD, 5 runs (60 atoms): 32 to 87 s each on 16 vCPUs (AMD EPYC, Intel Xeon).", "rev-vdW-DF2 relaxation of a slab in VASP, with the learned potential PET-MAD choosing the steps, 9 runs (60 atoms): 870 to 2,800 s each on 16 vCPUs (AMD EPYC, Intel Xeon).", "rev-vdW-DF2 single point on a slab in VASP, with Bader's charges by critic2, 7 runs (60 atoms): 661 to 1,159 s each on 16 vCPUs (AMD EPYC, Intel Xeon).", "RPBE, BEEF-vdW and r²SCAN+rVV10 single points on a slab in VASP, 5 runs (60 atoms): 4,264 to 4,586 s each on 16 vCPUs (AMD EPYC, Intel Xeon).", "rev-vdW-DF2 test for spin in VASP, 5 runs (60 atoms): 2,128 to 3,459 s each on 16 vCPUs (AMD EPYC, Intel Xeon).", "rev-vdW-DF2 relaxation of a molecule, and its single points in four functionals, in VASP, 2 runs (2 to 5 atoms): 132 to 153 s each on 16 vCPUs (AMD EPYC)."]}